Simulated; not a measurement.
{"formula": "La2PtAg3", "space_group": "Pmm2", "property": "optical response and colour of a metal", "method": {"name": "r²SCAN", "program": "dft", "known_error": "In our tests on 21 metals, its reflectance near 633 nm missed the measured one by 4 percentage points in the median, but by 19 to 28 in copper, TiN and AuAl₂, and in an earlier test by 38 in VN."}, "notes": ["The spectrum is that of independent particles, without local fields or spin–orbit coupling. The free electrons' damping isn't calculated, but taken as 0.1 eV. The transitions between bands are smeared by 0.1 eV, and their lifetimes, which would smooth peaks and dips, are left out.", "A reflectance is a flat surface's at normal incidence, and the colour is that of its mirror reflection in daylight. They and ε are means over polarisations. The film is free-standing and has that mean ε, and the sunlight is AM1.5G. The sphere is far smaller than the wavelength, and a value for a range is a mean over photon energy.", "r²SCAN puts the filled d bands of Ag too high, so any transitions from them begin too low, in a true metal by some tenths of an eV. r²SCAN misplaces the f levels of La, so the transitions from or to them are unreliable.", "The lowest plasmon is taken as the first energy at which ε₁ rises through zero with an ε₂ under 2, or under 5 if that zero is sharp. The strongest peak of energy loss can lie far higher. Over 8 eV ε₁ often grazes zero, so the plasmon can be many eV wide, and another zero could have counted. Its energy hasn't been tested against measurement."], "structure": {"cell": {"a": 3.755, "b": 4.796, "c": 8.092}, "sites": [["La", "1a", 0, 0, 0], ["La", "1b", 0, 0.5, 0.4467], ["Pt", "1c", 0.5, 0, 0.2983], ["Ag", "1c", 0.5, 0, 0.6384], ["Ag", "1d", 0.5, 0.5, 0.1293], ["Ag", "1d", 0.5, 0.5, 0.7951]], "relaxed_in": "r²SCAN", "starting_structure": "a calculated one from the Alexandria database"}, "values": {"unscreened_plasma_energy_of_free_electrons_eV": 3.99, "least_unscreened_plasma_energy_over_polarisations_eV": 3.52, "polarisation_of_plasmon_and_onset": "along b", "lowest_plasmon_eV": 10.35, "interband_onset_eV": null, "reflectance_percent": {"450 nm": 42, "550 nm": 48, "633 nm": 53, "650 nm": 55}, "permittivity_at_633_nm": {"ε1": -3.6, "ε2": 9.9}, "interband_ε2": {"0.5 eV": 55, "0.75 eV": 50, "1 eV": 35, "1.25 eV": 26, "1.5 eV": 17, "2 eV": 9.8, "3 eV": 9.0, "5 eV": 5.8}, "plasmonic_quality_−ε1/ε2_at_633_nm": 0.36, "colour_CIELAB": {"L*": 75, "a*": 2, "b*": 6, "C*": 7}, "sunlight_absorbed_by_an_opaque_piece_percent": 40, "daylight_through_a_10_nm_film_percent": 40, "width_of_hyperbolic_range_eV": 0.0, "absorption_of_a_small_sphere_in_water_um2_per_um3": {"400 to 700 nm": 25, "700 to 1350 nm": 5.9}, "mean_interband_ε2_from_800_to_2500_nm": 36}, "ground_state": {"method": "r²SCAN", "program": "dft", "energy_above_hull_meV_per_atom": 70, "magnetic_order": "none"}, "notes_on_the_results": {"notes": ["The free electrons' plasma energy is 3.99 eV (3.5 along a, 4.4 along b and 4.0 along c). The plasmon is given for light polarised along b, where the crystal conducts best. That polarisation's ε₁ first rises through zero at 2.87 eV, but with an ε₂ of 7.7 that is too damped to count as a plasmon. The lowest zero that is sharp, or has little loss, is the plasmon at 10.35 eV.", "For light polarised along b, the ε₂ of the transitions between bands is already over 1 at 0.3 eV, the lowest energy that is looked at, so no onset is given. A clear window, in which it stays under 1 just above the plasmon, is looked for only where the plasmon lies under 5 eV.", "At 633 nm, by axis, ε is 0.40 + 12i along a, −5.9 + 8.2i along b and −5.2 + 9.3i along c. Depending on the polarisation, it reflects 45% along a, 59% along b and 56% along c, a contrast of 14 points.", "The absorption of a small sphere of it in water has no strong, clear peak between 0.5 and 5 eV, but rises to 71 μm² per μm³ by 5 eV. The sphere's plasmon needs ε₁ near −3.5 and a small ε₂.", "From 3.97 eV to 5.36 eV, ε₁ is negative for one polarisation and positive for another, and that is the widest of several such stretches. But to count as hyperbolic it has to be larger in size than ε₂ in both, and no such range is 0.05 eV wide. Within that stretch it comes nearest at 5.16 eV, where ε is −0.79 + 5.2i along a, 0.40 + 6.2i along b and 0.07 + 6.6i along c."]}, "run_times": {"this_property": ["r²SCAN single point with independent-particle optics (6 atoms, 432 k-points, 216-point k-mesh for the optics, 120 bands, k·p interpolation between the k-points): 1.9 min on 4 vCPUs (Intel Xeon)."]}}